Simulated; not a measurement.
{"material": "amorphous Cu₅₈Si₂₈P₁₄", "nominal_atomic_percent": {"Cu": 58.0, "P": 14.0, "Si": 28.0}, "how_its_cells_were_made": "The learned potential PET-MAD-S 1.6 cooled 6 melts of about 100 atoms (starting temperature 1100 to 1200 K) at 12 to 13 K/ps, with its pressure corrected to DFT's, to 45% of their starting temperature, and then to 300 K in a few ps. VASP, in r²SCAN at one k-point, without spin, then relaxed each glass's atoms and volume at 0 K. So fast a quench leaves more disorder than a real glass has, and the composition may really crystallise or unmix.", "cell": "Number 3 of 6. One cell's values scatter about the glass's.", "atoms_in_the_cell": {"Cu": 58, "P": 14, "Si": 28}, "structure": {"method": "A learned potential's quench, relaxed in r²SCAN by VASP.", "cubic_cell_side_angstrom": 11.107, "positions_angstrom": {"Cu": [[8.77, 3.86, 7.57], [2.05, 9.6, 7.9], [9.0, 1.71, 8.81], [3.91, 1.81, 3.8], [10.79, 5.52, 0.42], [3.99, 1.01, 10.53], [6.17, 10.46, 6.65], [9.77, 5.66, 9.14], [4.25, 4.18, 3.09], [2.71, 1.93, 6.03], [9.54, 4.72, 3.56], [10.68, 9.44, 7.08], [9.82, 3.13, 5.56], [7.19, 8.3, 6.79], [2.86, 8.96, 1.06], [0.08, 4.66, 7.29], [0.54, 7.14, 8.1], [9.16, 7.04, 4.01], [6.29, 3.77, 7.05], [10.75, 10.61, 4.44], [2.16, 7.27, 2.78], [5.99, 5.72, 10.34], [5.0, 10.22, 1.3], [9.49, 3.58, 10.56], [5.13, 1.55, 6.43], [0.65, 1.83, 4.72], [0.27, 0.29, 8.68], [0.44, 2.74, 9.44], [7.23, 7.53, 0.73], [10.92, 10.42, 0.46], [1.7, 4.74, 2.3], [0.54, 1.05, 2.24], [2.19, 3.73, 7.95], [7.71, 1.77, 6.46], [2.76, 3.27, 10.32], [6.18, 2.88, 4.53], [2.44, 7.86, 9.76], [9.19, 8.08, 8.58], [9.87, 0.68, 6.58], [2.56, 1.19, 8.38], [2.02, 10.5, 10.28], [3.02, 0.52, 1.76], [2.2, 11.05, 4.12], [3.98, 6.45, 4.19], [3.62, 10.58, 6.16], [6.39, 1.83, 8.79], [5.26, 8.56, 5.06], [0.11, 8.35, 3.67], [4.54, 7.35, 0.4], [8.18, 1.47, 3.73], [8.2, 10.51, 5.15], [5.73, 6.14, 2.26], [3.43, 5.52, 9.69], [6.98, 8.1, 3.27], [5.23, 3.36, 10.37], [0.42, 7.99, 0.82], [9.38, 10.4, 9.66], [7.77, 6.03, 7.58]], "P": [[11.05, 6.29, 2.59], [2.29, 3.45, 4.15], [3.3, 8.3, 6.31], [9.01, 9.27, 3.42], [8.17, 1.36, 1.44], [5.6, 5.01, 4.98], [6.23, 8.65, 10.14], [10.78, 7.47, 5.93], [6.14, 7.27, 8.52], [7.61, 4.86, 2.26], [10.14, 2.54, 3.34], [1.18, 9.91, 2.33], [6.24, 0.59, 4.63], [7.09, 10.78, 0.74]], "Si": [[4.6, 8.21, 2.69], [4.2, 4.99, 6.96], [4.68, 11.08, 8.38], [8.2, 5.36, 0.16], [11.09, 3.23, 1.28], [3.99, 7.06, 8.03], [1.51, 1.49, 0.09], [4.14, 9.52, 10.13], [4.49, 10.53, 3.66], [9.96, 1.35, 10.97], [4.16, 4.91, 0.82], [6.66, 2.85, 2.13], [4.33, 2.87, 8.2], [1.15, 0.01, 6.29], [4.47, 2.43, 1.36], [2.09, 6.23, 0.48], [8.4, 10.16, 7.51], [0.4, 2.26, 7.16], [0.27, 8.99, 9.56], [9.41, 7.47, 10.82], [7.39, 3.95, 9.41], [9.4, 5.54, 5.89], [7.04, 10.81, 9.49], [1.03, 5.26, 9.52], [2.08, 4.87, 5.87], [8.86, 9.39, 1.18], [7.11, 6.66, 5.19], [1.8, 7.11, 5.12]]}}, "density": {"method": "The volume that VASP's r²SCAN gave after the learned potential's quench.", "known_error": "Against 31 measured amorphous metals it was 3% high on average, and its root-mean-square error in a change was 9%.", "g_per_cm3": 5.95}, "resistivity": {"method": "Calculated by the Kubo–Greenwood formula, in r²SCAN without spin, by our plane-wave PAW DFT code, at 500 eV on a shifted 3×3×3 mesh. The formula's delta function is broadened to a half-width of 0.1 eV at 1/e of its height. The conductivity is averaged over the axes. The structure is VASP's relaxed one, with no thermal motion, so the temperature enters only by the Fermi function. Spin–orbit coupling, localisation beyond the cell, and a real sample's impurities, voids and surfaces are left out.", "known_error": "It narrowly missed our bar on 93 measured amorphous metals with under 40% of Mn, Fe and Co. It was about 10% low on average, and the root-mean-square error of the logarithm was 26% (32% among films), against 53% for one constant. By a split made afterwards, the 71 that are based on transition metals give 21% against 28%, with 83% of clearly different pairs in the right order, where our bar is 85%. All ten that measure over 300 µΩ cm came out at 0.4 to 0.7 of that. Only one of the 93 held nitrogen, and none was a boride or phosphide of an early transition metal.", "cautions": ["Some of these results are doubtful; see the notes after them."], "at_300_k_microohm_cm": 204.0, "at_other_broadenings_microohm_cm": {"0.05 eV": 293.0, "0.2 eV": 184.0, "0.4 eV": 174.0}, "notes_on_the_results": {"cautions": ["In this cell, the program found no broadening at which the conductivity is level at 300 K.", "Halving or doubling the broadening changes it by over a fifth, so it isn't converged.", "The ten checked alloys that were calculated at over 200 µΩ cm came out at 0.5 to 1.4 of their measured values, and mostly too low."]}}, "density_of_states": {"method": "Our sums over the same levels, in r²SCAN without spin, by our plane-wave PAW DFT code, each broadened by exp(−x²/s²) with s = 0.15 eV, and counting both spins.", "known_error": "It wasn't checked against measurements. A measured Sommerfeld coefficient is larger than the bare one, by the electrons' coupling to vibrations and spins.", "at_the_fermi_level_per_ev_and_atom": 0.25}, "run_times": ["r²SCAN ground state and Kubo–Greenwood sums in our DFT code (100 atoms): 217 s on 16 vCPUs (AMD EPYC)."]}